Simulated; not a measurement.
{"material": "amorphous Si₀.₈Zr₀.₂O₂ on GaN", "family": "amorphous insulators on GaN and silicon carbide", "design": {"channel": "GaN", "host": "Si", "guest": "Zr", "share": 0.2, "nitrogen": 0}, "what": "one cell of amorphous Si₀.₈Zr₀.₂O₂", "formula": "Zr7O70Si28", "method": "Quenched from the melt with the learned potential PET-MAD, which also gave the vibrations, and relaxed with its cell in r²SCAN (our DFT code). The gap with vibrations is from one snapshot, so its difference from the gap at rest is noisy. A gap is at Γ. It passes over one filled level for every 20 anions, and up to as many empty ones that are spread over fewer than ten atoms. The optical permittivity is from r²SCAN in VASP.", "check_against_measurements": {"summary": "Barriers for holes were compared with 18 photoemission values from three groups, mostly of simple oxides on GaN. A change of insulator within one group's values was 0.63 eV off, against 1.03 eV for predicting no change, but among the metal oxides alone it was hardly better than predicting no change. Barriers for electrons failed the same check (1.6 eV off, no better than no change), and oxynitrides, the interface's own dipole and the other properties are unchecked.", "properties": {"barrier for holes": {"bar": "missed, with an error in a change of 0.63 eV, where 0.5 was allowed and predicting no change gives 1.03", "least_change_taken_as_resolved": "0.65 eV"}}, "failed": {"barrier for electrons": "an error in a change of 1.63 eV, against a bar of 0.50 and 1.60 for predicting no change"}}, "known_limit": "Against 12 measured cases on GaN and SiC, ten of this method's conduction edges were within about 0.8 eV, as often high as low. MgO's was about 3 eV too low, and that of an oxide of Al and Ti 1.5 eV too high. So a change in the barrier for electrons between insulators was no better than predicting none.", "caveats": ["By our own rule, a cell is partly crystallised if its cations' strongest Bragg peak is over half a perfect crystal's. Glassy ones have 0.15 to 0.4 of it, and some lie between.", "The hybrid's gaps of these glasses can miss those of real films by about 2 eV either way. Silica's is 9.9 eV against a measured 8.9 (Afanas'ev and Stesmans, 2000), and MgO's barriers on GaN are 2.3 eV for holes and 0.1 for electrons, against a measured 1.2 and 2.8 (Supardan and colleagues, 2019)."], "quench_ps": 13.8, "partly_crystallised": false, "density_g_cm3": 2.504, "optical_permittivity_zz": 2.303, "gap_ev": {"r2scan": 5.856, "hse06": 6.878, "dielectric_dependent_pbe0": 9.574, "dielectric_dependent_pbe0_with_vibrations": 9.134}, "cations": {"Si": {"anions_around": 4.0, "median_bond_angstrom": 1.626}, "Zr": {"anions_around": 5.571, "median_bond_angstrom": 2.037}}, "largest_force_left_ev_angstrom": 0.03, "structure_from_learned_potential": {"lattice_angstrom": [[11.835, 0.0, 0.0], [0.0, 11.835, 0.0], [0.0, 0.0, 11.835]], "sites_fractional": [["Si", 0.9449, 0.7312, 0.78], ["O", 0.0697, 0.3595, 0.6975], ["O", 0.4324, 0.1735, 0.8451], ["Si", 0.3236, 0.7962, 0.4282], ["O", 0.5185, 0.992, 0.4276], ["O", 0.2901, 0.3026, 0.9824], ["O", 0.0936, 0.7546, 0.5752], ["O", 0.9682, 0.2983, 0.8786], ["O", 0.3457, 0.0048, 0.231], ["O", 0.0484, 0.7883, 0.851], ["O", 0.0986, 0.9635, 0.9757], ["O", 0.3341, 0.7184, 0.5357], ["O", 0.7263, 0.2762, 0.1277], ["O", 0.3459, 0.1399, 0.4255], ["Zr", 0.2343, 0.1224, 0.3033], ["Si", 0.4051, 0.0351, 0.4914], ["Zr", 0.264, 0.9463, 0.0804], ["O", 0.9411, 0.3562, 0.5], ["Si", 0.9196, 0.8302, 0.3197], ["Si", 0.9768, 0.0472, 0.4264], ["O", 0.9083, 0.8159, 0.6762], ["Si", 0.9446, 0.3569, 0.7535], ["Si", 0.0968, 0.6246, 0.6227], ["O", 0.7338, 0.2853, 0.5271], ["O", 0.1693, 0.951, 0.7514], ["O", 0.6384, 0.5092, 0.574], ["O", 0.138, 0.021, 0.1815], ["Si", 0.3572, 0.7073, 0.1089], ["O", 0.4796, 0.3617, 0.523], ["O", 0.104, 0.208, 0.0401], ["O", 0.2651, 0.8504, 0.9233], ["O", 0.0343, 0.8031, 0.2488], ["Si", 0.7518, 0.03, 0.9466], ["Si", 0.7366, 0.7671, 0.932], ["O", 0.4428, 0.7798, 0.3541], ["Zr", 0.4459, 0.7931, 0.8945], ["O", 0.5872, 0.1217, 0.235], ["O", 0.3158, 0.0852, 0.0112], ["O", 0.4023, 0.6255, 0.2094], ["Si", 0.1972, 0.2998, 0.0849], ["Si", 0.1747, 0.2932, 0.6333], ["O", 0.9214, 0.4144, 0.1643], ["Si", 0.9228, 0.1767, 0.8289], ["Si", 0.1396, 0.0838, 0.7417], ["Si", 0.4927, 0.6548, 0.3095], ["Zr", 0.5124, 0.9738, 0.2638], ["O", 0.0688, 0.4084, 0.3279], ["Si", 0.528, 0.0917, 0.9102], ["O", 0.8518, 0.451, 0.7342], ["O", 0.4078, 0.8373, 0.103], ["Zr", 0.7113, 0.3838, 0.6563], ["Si", 0.143, 0.8838, 0.8704], ["Si", 0.3451, 0.651, 0.6529], ["Si", 0.8439, 0.2696, 0.4519], ["O", 0.8143, 0.3086, 0.3256], ["O", 0.8152, 0.7736, 0.257], ["O", 0.7797, 0.8996, 0.9297], ["O", 0.8622, 0.2389, 0.7206], ["O", 0.4289, 0.5475, 0.627], ["O", 0.2189, 0.6013, 0.6785], ["O", 0.8373, 0.704, 0.8601], ["O", 0.9209, 0.186, 0.1749], ["O", 0.2968, 0.3154, 0.687], ["O", 0.6288, 0.8758, 0.198], ["O", 0.2204, 0.7401, 0.1347], ["O", 0.0002, 0.6196, 0.721], ["O", 0.1524, 0.1559, 0.6267], ["O", 0.6179, 0.6665, 0.2557], ["Si", 0.5097, 0.4955, 0.5287], ["O", 0.6589, 0.0831, 0.8607], ["O", 0.7264, 0.0567, 0.0774], ["O", 0.0681, 0.5396, 0.5182], ["O", 0.1371, 0.42, 0.109], ["O", 0.0896, 0.1083, 0.3858], ["O", 0.8848, 0.1403, 0.4613], ["O", 0.2465, 0.2543, 0.2034], ["O", 0.0039, 0.9634, 0.5336], ["O", 0.4851, 0.9634, 0.9126], ["O", 0.6119, 0.7554, 0.8815], ["O", 0.5471, 0.1666, 0.0257], ["O", 0.7316, 0.7234, 0.0627], ["O", 0.1672, 0.3399, 0.5052], ["O", 0.9193, 0.9679, 0.3268], ["Si", 0.3118, 0.1837, 0.9171], ["Si", 0.0601, 0.4141, 0.4632], ["O", 0.219, 0.7459, 0.352], ["O", 0.315, 0.9272, 0.4701], ["O", 0.4902, 0.5621, 0.4086], ["O", 0.8695, 0.1038, 0.9323], ["Si", 0.1377, 0.7149, 0.2443], ["O", 0.0754, 0.5943, 0.2249], ["Si", 0.6972, 0.7596, 0.1906], ["Si", 0.0471, 0.4609, 0.204], ["Zr", 0.016, 0.0827, 0.0851], ["Si", 0.9805, 0.8312, 0.5599], ["O", 0.2113, 0.1559, 0.8316], ["O", 0.3888, 0.6595, 0.9876], ["O", 0.918, 0.7816, 0.4479], ["O", 0.5848, 0.3087, 0.7299], ["Si", 0.6469, 0.1624, 0.1209], ["O", 0.0089, 0.0866, 0.7786], ["O", 0.4344, 0.0865, 0.614], ["Zr", 0.4487, 0.2543, 0.6491], ["Si", 0.847, 0.2991, 0.1944], ["O", 0.3922, 0.7337, 0.7491]]}, "structure_after_r2scan": {"lattice_angstrom": [[11.732, -0.451, 0.166], [-0.451, 11.76, -0.433], [0.166, -0.433, 12.267]], "sites_fractional": [["Si", 0.9381, 0.7279, 0.769], ["O", 0.0515, 0.3663, 0.6981], ["O", 0.4636, 0.1754, 0.8678], ["Si", 0.3227, 0.7956, 0.4244], ["O", 0.5087, 0.9999, 0.4202], ["O", 0.3288, 0.3115, 0.0087], ["O", 0.0867, 0.7577, 0.5702], ["O", 0.9449, 0.327, 0.8845], ["O", 0.3447, 0.0127, 0.2294], ["O", 0.0487, 0.7888, 0.8325], ["O", 0.1005, 0.9461, 0.985], ["O", 0.3441, 0.7414, 0.5354], ["O", 0.7415, 0.2606, 0.1359], ["O", 0.3456, 0.1507, 0.4335], ["Zr", 0.2369, 0.1276, 0.3038], ["Si", 0.3951, 0.0388, 0.4847], ["Zr", 0.2668, 0.9509, 0.0791], ["O", 0.9249, 0.3698, 0.4947], ["Si", 0.9148, 0.8204, 0.3292], ["Si", 0.977, 0.0403, 0.4393], ["O", 0.9002, 0.8074, 0.6735], ["Si", 0.9238, 0.3444, 0.7523], ["Si", 0.0949, 0.6314, 0.6159], ["O", 0.7237, 0.2705, 0.5222], ["O", 0.1747, 0.9705, 0.7732], ["O", 0.6308, 0.5179, 0.5359], ["O", 0.1431, 0.0373, 0.1711], ["Si", 0.3482, 0.7095, 0.107], ["O", 0.4601, 0.3704, 0.4777], ["O", 0.1226, 0.2306, 0.0438], ["O", 0.2658, 0.8464, 0.9196], ["O", 0.0389, 0.804, 0.269], ["Si", 0.7565, 0.0255, 0.9526], ["Si", 0.7386, 0.7657, 0.9305], ["O", 0.4407, 0.7821, 0.3443], ["Zr", 0.4439, 0.7865, 0.892], ["O", 0.5918, 0.1121, 0.2427], ["O", 0.3104, 0.0884, 0.0054], ["O", 0.39, 0.626, 0.1953], ["Si", 0.226, 0.311, 0.1019], ["Si", 0.1502, 0.2943, 0.6345], ["O", 0.9405, 0.3907, 0.176], ["Si", 0.9329, 0.1889, 0.8548], ["Si", 0.1578, 0.1054, 0.7718], ["Si", 0.4838, 0.6558, 0.2903], ["Zr", 0.5084, 0.962, 0.2615], ["O", 0.082, 0.4015, 0.3335], ["Si", 0.5383, 0.0864, 0.9238], ["O", 0.8247, 0.4195, 0.7219], ["O", 0.408, 0.8415, 0.1108], ["Zr", 0.6871, 0.3984, 0.6235], ["Si", 0.1476, 0.8833, 0.8712], ["Si", 0.3487, 0.6641, 0.6384], ["Si", 0.8411, 0.258, 0.4539], ["O", 0.8222, 0.2731, 0.3277], ["O", 0.8162, 0.7594, 0.254], ["O", 0.7913, 0.8988, 0.9221], ["O", 0.8853, 0.2022, 0.7337], ["O", 0.4198, 0.5577, 0.5953], ["O", 0.2169, 0.6249, 0.6711], ["O", 0.8317, 0.6983, 0.8521], ["O", 0.9304, 0.1622, 0.1723], ["O", 0.2801, 0.3344, 0.6621], ["O", 0.6375, 0.8731, 0.2096], ["O", 0.2137, 0.741, 0.1426], ["O", 0.9891, 0.6155, 0.7046], ["O", 0.1322, 0.1577, 0.6574], ["O", 0.609, 0.661, 0.2326], ["Si", 0.499, 0.5048, 0.4958], ["O", 0.6684, 0.0759, 0.8732], ["O", 0.7191, 0.0385, 0.0789], ["O", 0.0835, 0.5362, 0.5148], ["O", 0.17, 0.4313, 0.1341], ["O", 0.0969, 0.0908, 0.3914], ["O", 0.8977, 0.1425, 0.4774], ["O", 0.2603, 0.2595, 0.2138], ["O", 0.9964, 0.9603, 0.5408], ["O", 0.4833, 0.9572, 0.922], ["O", 0.6095, 0.7498, 0.8906], ["O", 0.552, 0.1544, 0.0445], ["O", 0.7391, 0.733, 0.0575], ["O", 0.1359, 0.3151, 0.5065], ["O", 0.9068, 0.957, 0.3475], ["Si", 0.3416, 0.1951, 0.9298], ["Si", 0.0563, 0.4081, 0.4629], ["O", 0.2187, 0.7294, 0.3557], ["O", 0.3016, 0.929, 0.4541], ["O", 0.478, 0.5694, 0.3852], ["O", 0.8716, 0.1136, 0.9489], ["Si", 0.1341, 0.713, 0.2524], ["O", 0.0647, 0.5899, 0.2374], ["Si", 0.7008, 0.7583, 0.1851], ["Si", 0.0624, 0.4527, 0.2174], ["Zr", 0.035, 0.0914, 0.0652], ["Si", 0.9717, 0.8258, 0.559], ["O", 0.2573, 0.1875, 0.828], ["O", 0.3719, 0.6621, 0.9843], ["O", 0.9082, 0.7686, 0.4493], ["O", 0.5475, 0.3306, 0.6842], ["Si", 0.6517, 0.148, 0.1313], ["O", 0.0477, 0.1217, 0.8541], ["O", 0.4145, 0.0924, 0.6074], ["Zr", 0.4165, 0.2662, 0.5961], ["Si", 0.8613, 0.2741, 0.2016], ["O", 0.4075, 0.7356, 0.7406]]}, "run_times": ["r²SCAN and HSE06 on the channel's crystal in our DFT code (4 atoms): 11 s on 16 vCPUs (Intel Xeon).", "melt, quench and vibrations of the glass with PET-MAD, 6 runs (105 atoms): 2,096 to 2,919 s each on 4 vCPUs (AMD EPYC).", "r²SCAN relaxation of the glass in our DFT code, 6 runs (105 atoms): 147 to 298 s each on 16 vCPUs (AMD EPYC, Intel Xeon).", "levels of the glass in our DFT code, once with HSE06 and twice with dielectric-dependent PBE0, 6 runs (105 atoms): 172 to 448 s each on 16 vCPUs (AMD EPYC, Intel Xeon).", "melt and quench of the insulator on the channel with PET-MAD, 10 runs (297 atoms): 1,049 to 2,333 s each on 16 vCPUs (AMD EPYC, Intel Xeon).", "r²SCAN relaxation of the stack in our DFT code, 10 runs (387 atoms): 386 to 606 s each on 16 vCPUs (AMD EPYC, Intel Xeon)."]}